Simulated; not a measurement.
{"formula": "PtSO4", "space_group": "I222", "property": "refractive index and optical absorption", "method": {"name": "r²SCAN+rVV10 by independent particles, moved to HSE06's gap, without excitons, local fields, phonons or spin–orbit coupling", "program": "dft", "known_error": "In our tests on 54 crystals with direct gaps over 1.2 eV, it missed the refractive index measured below the gap by 3% on average, while Abbe numbers were about a quarter too high, and absorption near the edge was often only half the measured."}, "notes": ["Local fields would lower the index and the absorption most for light polarised perpendicular to its layers. In our tests on four layered semiconductors, that index less the one within the layers was 0.2 to 0.6 too high, so a large birefringence may be half the real one, and a small one many times too small or of the wrong sign. If p, d or f levels of Pt form a band edge, spin–orbit coupling mixes them, which can brighten a weak or forbidden transition, though not one that parity forbids, and can shrink the spread between polarisations.", "If this gap lies between the filled and the empty d levels of Pt, excitations within that shell can absorb light far below it.", "The onsets share the error of HSE06's gap. We have no test on such crystals, and in our tests on nine compounds of Pd, Pt or Ir without moments, none an oxide, fluoride or chloride, HSE06 missed the measured gap by 0.3 eV on average, either way.", "The remaining notes are on the crystal's structure and ground state.", "In our tests on compounds of Rh, Ir, Pd, Pt or Au with oxygen or a halogen, the gap in r²SCAN+rVV10 was typically 30 to 50% narrower than HSE06's, which may itself be too wide.", "With spin–orbit coupling a gap in r²SCAN+rVV10 is usually too narrow, so it needn't be nearer the real one than the gap without."], "caution": "Some of these results are doubtful; see the notes after them.", "structure": {"cell": {"a": 3.967, "b": 8.239, "c": 9.764}, "sites": [["Pt", "4i", 0, 0, 0.2691], ["S", "2a", 0, 0, 0], ["S", "2d", 0, 0.5, 0], ["O", "8k", 0.2116, 0.0975, 0.9031], ["O", "8k", 0.2125, 0.3893, 0.0849]], "relaxed_in": "r²SCAN+rVV10", "starting_structure": "a calculated one from the Open Quantum Materials Database"}, "values": {"refractive_index_at_long_wavelengths": 1.89, "electronic_permittivity": 3.59, "refractive_index_at_589_nm": 1.93, "refractive_index_at_589_nm_by_polarisation": {"along a": 1.86, "along b": 1.78, "along c": 2.14}, "birefringence_at_long_wavelengths": 0.319, "birefringence_at_589_nm": 0.363, "abbe_number": 30, "onset_of_direct_absorption_at_1_per_μm_eV": 3.83, "onset_above_band_gap_eV": 0.24, "onset_of_direct_absorption_at_10_per_μm_eV": 4.28, "direct_absorption_at_589_nm_per_μm": 0, "efficiency_of_an_ideal_solar_cell_0.5_μm_thick_by_direct_absorption_percent": 0.2}, "ground_state": {"method": "r²SCAN+rVV10", "program": "dft", "energy_above_hull_meV_per_atom": 111, "magnetic_order": "none"}, "notes_on_the_results": {"notes": ["Every transition is moved up by 1.44 eV, which makes the least direct gap 3.76 eV, as in HSE06. The band gap in HSE06 is 3.59 eV, and without phonons nothing is absorbed between the two.", "The transition across r²SCAN+rVV10's least direct gap, at Γ, is weak: its Kane energy 2|p|²/m is 0.02 eV, as a mean over polarisations (0.05 along a, 0.00 along b and 0.00 along c). The first transition at that point whose mean Kane energy is 1 eV or more lies 2.18 eV higher.", "Some polarisation reaches 1 per μm at 3.79 eV, and at 4.06 eV all of them do, a spread of 0.27 eV. By axis, it is first reached at 3.79 eV along a, 4.06 eV along b and 3.85 eV along c.", "Up to 11 eV, the mean ε₂, smoothed by 0.1 eV, has 5 peaks, of which the lowest in energy and the most prominent are 1.4 at 4.5 eV, 3.1 at 7.1 eV, 3.0 at 8.0 eV and 3.8 at 9.0 eV.", "Spin–orbit coupling, which is left out, narrows the least direct gap by 0.20 eV, and may move the onsets by as much.", "The remaining notes are on the crystal's structure and ground state.", "The crystal lies 111 meV per atom above another structure of this formula, one from OQMD in space group P4_2/m."]}, "run_times": {"this_property": ["HSE06 single point with band energies (12 atoms, 81 k-points, bands at 9 k-points): 32 s on 16 vCPUs (Intel Xeon).", "r²SCAN+rVV10 single point with independent-particle optics (12 atoms, 135 k-points, 94 bands, k·p interpolation between the k-points): 83 s on 4 vCPUs (Intel Xeon).", "r²SCAN+rVV10 single point with independent-particle optics (12 atoms, 135 k-points, 1 k-point for the optics, 28 empty bands): 41 s on 4 vCPUs (Intel Xeon).", "Together these used 17 vCPU-minutes."]}}